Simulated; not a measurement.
{"formula": "LaFeRhGe2", "space_group": "I-4m2", "property": "plasma frequency and Fermi velocity", "method": {"name": "r²SCAN", "program": "The DFT code and BoltzTraP2 26.3.1", "known_error": "In our tests on 28 metals, its plasma frequencies missed the measured ones by 13% in the median and were mostly too high, most of all in the magnets Fe and FeSn, at 1.7 and 2.6 times the measured."}, "notes": ["BoltzTraP2 interpolated the bands from 207 irreducible k-points. The sums over the Fermi surface are at 300 K, without spin–orbit coupling, averaged over magnetic domains. The plasma frequency is Drude's, unscreened. All electrons are taken to have one mean free path λ, which isn't calculated. Correlations that make electrons heavier are left out.", "These are the figures of the magnetic order that is given, and can change much with that order.", "The remaining notes are on the crystal's structure and ground state.", "r²SCAN puts the magnetic metals Cr, Fe and Co too low in energy beside many of their compounds, so one that has been made can seem unstable, most of all where that element is among its competing phases.", "r²SCAN can give a metal moments that are too large, or that the real one lacks, and can choose the wrong order."], "caution": "The crystal's structure or ground state is in some doubt; see the notes after the results.", "structure": {"cell": {"a": 4.187, "c": 10.605}, "sites": [["La", "2a", 0, 0, 0], ["Fe", "2c", 0, 0.5, 0.25], ["Rh", "2d", 0, 0.5, 0.75], ["Ge", "4e", 0, 0, 0.3732]], "relaxed_in": "r²SCAN", "starting_structure": "a calculated one, made by putting other elements into a structure from the Materials Project or the Crystallography Open Database and relaxing it with the learned potential PET-OMat"}, "values": {"plasma_frequency_eV": 1.72, "rms_fermi_velocity_1e5_m_per_s": 2.19, "resistivity_times_mean_free_path_1e-16_ohm_m2": 39.0, "lowest_plasma_frequency_eV": 1.57, "highest_plasma_frequency_eV": 1.98, "resistivity_times_mean_free_path_along_best_axis_1e-16_ohm_m2": 28.2, "resistivity_times_mean_free_path_along_worst_axis_1e-16_ohm_m2": 48.2}, "ground_state": {"method": "r²SCAN", "program": "dft", "energy_above_hull_meV_per_atom": 60, "magnetic_order": "antiferromagnetic"}, "notes_on_the_results": {"notes": ["The plasma frequency is 1.57 eV in the ab plane and 1.98 along c, with a root mean square of 1.72. On their own k-mesh, these sums have 0.44 states per eV and atom at the Fermi level.", "The resistivity times λ is 48.2 × 10⁻¹⁶ Ω m² in the ab plane and 28.2 along c, with a harmonic mean of 39.0.", "The remaining notes are on the crystal's structure and ground state.", "In its magnetic order, a distortion strains the crystal by up to 0.3%, which is averaged out in the structure that is given."]}, "run_times": {"this_property": ["r²SCAN single point with band energies, 3 runs (10 atoms, 560 k-points, spin-polarised): from 30 s (bands at 84 k-points) to 63 s (bands at 320 k-points) on 16 vCPUs (AMD EPYC), summing to 2.2 min.", "BoltzTraP2, band interpolation and Boltzmann transport, 2 runs (10 atoms, 12 bands): 4 s (84 irreducible k-points) and 6 s (207 irreducible k-points) on 4 vCPUs (Intel Xeon).", "Together these used 37 vCPU-minutes."]}}